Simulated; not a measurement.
{"formula": "BaYGa3O7", "space_group": "Cmm2", "property": "electric field gradients and quadrupole couplings", "method": {"name": "r²SCAN", "program": "dft", "known_error": "In our tests on 74 crystals, 83 quadrupole couplings of various elements lay typically 10% from the measured ones, and within 25% four times in five, though small ones can be far off."}, "notes": ["The gradients are for atoms at rest. Vzz is the tensor's principal value of largest size. A coupling is the size of eQVzz/h, for the isotope's tabulated quadrupole moment Q (Stone, IAEA, INDC(NDS)-0833, 2021). A site's number counts its element's sites in the structure's order.", "The remaining notes are on the crystal's structure and ground state.", "The gap in r²SCAN is typically 20 to 30% too narrow, by our tests."], "caution": "Some of these results are doubtful; see the notes after them.", "structure": {"cell": {"a": 11.159, "b": 11.625, "c": 5.322}, "sites": [["Ba", "4e", 0, 0.1613, 0], ["Y", "4d", 0.3436, 0, 0.0292], ["Ga", "4c", 0.25, 0.25, 0.4861], ["Ga", "4d", 0.1563, 0, 0.4761], ["Ga", "4e", 0, 0.3638, 0.5378], ["O", "2a", 0, 0, 0.3738], ["O", "2b", 0, 0.5, 0.7247], ["O", "4d", 0.1741, 0, 0.8101], ["O", "4e", 0, 0.3814, 0.1981], ["O", "8f", 0.1265, 0.2913, 0.6898], ["O", "8f", 0.2252, 0.1199, 0.2887]], "relaxed_in": "r²SCAN", "starting_structure": "a guess, made by putting other elements into a known structure and scaling its cell"}, "values": {"sites": {"Ba": {"Vzz_1e21_V_per_m2": 13.5, "asymmetry": 0.99, "isotope": "137Ba", "quadrupole_coupling_size_MHz": 76.8, "highest_NQR_line_MHz": 44.2}, "Y": {"Vzz_1e21_V_per_m2": -14.2, "asymmetry": 0.34}, "Ga1": {"Vzz_1e21_V_per_m2": -4.3, "asymmetry": 0.54, "Vzz_axis": "at 43° to its shortest bond (to O)", "isotope": "69Ga", "quadrupole_coupling_size_MHz": 17.8, "highest_NQR_line_MHz": 9.32}, "Ga2": {"Vzz_1e21_V_per_m2": -6.82, "asymmetry": 0.55, "Vzz_axis": "towards a neighbouring O", "isotope": "69Ga", "quadrupole_coupling_size_MHz": 28.2, "highest_NQR_line_MHz": 14.8}, "Ga3": {"Vzz_1e21_V_per_m2": -5.18, "asymmetry": 0.92, "Vzz_axis": "towards a neighbouring O", "isotope": "69Ga", "quadrupole_coupling_size_MHz": 21.4, "highest_NQR_line_MHz": 12.1}, "O1": {"Vzz_1e21_V_per_m2": 7.75, "asymmetry": 0.22, "isotope": "17O", "quadrupole_coupling_size_MHz": 4.8, "highest_NQR_line_MHz": 1.43}, "O2": {"Vzz_1e21_V_per_m2": -3.69, "asymmetry": 0.35, "isotope": "17O", "quadrupole_coupling_size_MHz": 2.28, "highest_NQR_line_MHz": 0.669}, "O3": {"Vzz_1e21_V_per_m2": 6.54, "asymmetry": 0.21, "isotope": "17O", "quadrupole_coupling_size_MHz": 4.05, "highest_NQR_line_MHz": 1.2}, "O4": {"Vzz_1e21_V_per_m2": 7.0, "asymmetry": 0.27, "isotope": "17O", "quadrupole_coupling_size_MHz": 4.34, "highest_NQR_line_MHz": 1.28}, "O5": {"Vzz_1e21_V_per_m2": -5.77, "asymmetry": 0.71, "isotope": "17O", "quadrupole_coupling_size_MHz": 3.57, "highest_NQR_line_MHz": 0.992}, "O6": {"Vzz_1e21_V_per_m2": -5.85, "asymmetry": 0.77, "isotope": "17O", "quadrupole_coupling_size_MHz": 3.62, "highest_NQR_line_MHz": 0.996}}}, "ground_state": {"method": "r²SCAN", "program": "dft", "energy_above_hull_meV_per_atom": 34, "magnetic_order": "none"}, "notes_on_the_results": {"notes": ["By Löwdin's projections, Ga1's p orbital along the axis of Vzz holds 0.44 electrons, and the two across it 0.42 each on average; Ga2's p orbital along the axis of Vzz holds 0.46 electrons, and the two across it 0.43 each on average; Ga3's p orbital along the axis of Vzz holds 0.46 electrons, and the two across it 0.43 each on average. These counts move charge from anions to cations, so they compare only between sites with like neighbours, and to about 0.03 electron. In our tests an imbalance of under 0.2 electron followed the gradient poorly.", "Where the asymmetry is near 1, Vzz's sign and axis say little."]}, "run_times": {"this_property": ["r²SCAN single point with electric field gradients (24 atoms, 128 k-points): 21 s on 16 vCPUs (AMD EPYC).", "r²SCAN single point (24 atoms, 128 k-points): 21 s on 16 vCPUs (AMD EPYC).", "Together these used 11 vCPU-minutes."]}}